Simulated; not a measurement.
{"formula": "Mg2NbCo5B2", "space_group": "P4/mbm", "property": "electric field gradients and quadrupole couplings", "method": {"name": "r²SCAN", "program": "dft", "known_error": "In our tests on 74 crystals, none a known magnet or with a U, 83 quadrupole couplings lay typically 10% from the measured ones, but small ones can be far off, and in four salts with nearly degenerate d orbitals Fe's Mössbauer splittings were mostly 1.6 to 3 times too large."}, "notes": ["The gradients are for atoms at rest. Vzz is the tensor's principal value of largest size. A coupling is the size of eQVzz/h, for the isotope's tabulated quadrupole moment Q (Stone, IAEA, INDC(NDS)-0833, 2021). A site's number counts its element's sites in the structure's order.", "The remaining notes are on the crystal's structure and ground state.", "r²SCAN puts the magnetic metals Cr, Fe and Co too low in energy beside many of their compounds, so one that has been made can seem unstable, most of all where that element is among its competing phases.", "r²SCAN can give a metal moments that are too large, or that the real one lacks, and can choose the wrong order."], "caution": "Some of these results are doubtful; see the notes after them.", "values": {"sites": {"Mg": {"Vzz_1e21_V_per_m2": 0.27, "asymmetry": 0.32, "isotope": "25Mg", "quadrupole_coupling_size_MHz": 1.31, "highest_NQR_line_MHz": 0.384}, "Nb": {"Vzz_1e21_V_per_m2": -3.2, "asymmetry": 0.07, "isotope": "93Nb", "quadrupole_coupling_size_MHz": 24.8, "highest_NQR_line_MHz": 4.13}, "Co1": {"Vzz_1e21_V_per_m2": 3.82, "asymmetry": 0.04, "isotope": "59Co", "quadrupole_coupling_size_MHz": 38.8, "highest_NQR_line_MHz": 8.31}, "Co2": {"Vzz_1e21_V_per_m2": 2.61, "asymmetry": 1.0, "isotope": "59Co", "quadrupole_coupling_size_MHz": 26.5, "highest_NQR_line_MHz": 5.06}, "B": {"Vzz_1e21_V_per_m2": -0.34, "asymmetry": 0.07, "Vzz_axis": "along c", "isotope": "11B", "quadrupole_coupling_size_MHz": 0.331, "highest_NQR_line_MHz": 0.166}}}, "structure": {"cell": {"a": 8.794, "c": 2.887}, "sites": [["Mg", "4g", 0.177, 0.677, 0], ["Nb", "2a", 0, 0, 0], ["Co", "2c", 0, 0.5, 0.5], ["Co", "8j", 0.0691, 0.2245, 0.5], ["B", "4g", 0.382, 0.882, 0]], "relaxed_in": "r²SCAN", "starting_structure": "a calculated one from the Alexandria database"}, "ground_state": {"method": "r²SCAN", "program": "dft", "energy_above_hull_meV_per_atom": 138, "magnetic_order": "antiferromagnetic"}, "notes_on_the_results": {"notes": ["By Löwdin's projections, B's p orbital along the axis of Vzz holds 0.95 electrons, and the two across it 1.00 each on average. These counts move charge from anions to cations, so they compare only between sites with like neighbours, and to about 0.03 electron. In our tests an imbalance of under 0.2 electron followed the gradient poorly.", "At Mg, Nb, Co1 and Co2, a coarser mesh of k-points may change the gradient by up to a quarter, or by 0.04 × 10²¹ V/m² where it is small.", "The gradients are those of the magnetic state, whose order, uneven filling of the orbitals or slight distortion can give a site a gradient or an asymmetry that the structure's symmetry forbids. Where it makes a site's atoms differ, the largest is given. Vzz runs from −2.53 to +2.61 at Co2. An NQR line leaves out the hyperfine field of that order, which would split it.", "Where the asymmetry is near 1, Vzz's sign and axis say little."]}, "run_times": {"this_property": ["r²SCAN single point with electric field gradients, 2 runs (40 atoms, spin-polarised): 1.9 min (126 k-points) and 2.6 min (216 k-points) on 16 vCPUs (AMD EPYC).", "r²SCAN single point (40 atoms, 198 k-points, spin-polarised): 9.2 min on 16 vCPUs (Intel Xeon).", "Together these used 3.6 vCPU-hours."]}}